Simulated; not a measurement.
{"material": "amorphous SiO₂/largely crystalline HfO₂ with an oxide layer of 75% Y and 25% W", "family": "dipole layers between amorphous silica and largely crystalline hafnia", "design": {"dopant": "Y", "codopant": "W", "share": 25}, "added_cations_1e14_per_cm2": {"W": 1.81, "Y": 5.44}, "method": "Learned potentials made this structure. NEP89 quenched the two films, and PET-MAD relaxed them, and then, with every mass set to 25 u, melted the middle of the stack at 5000 K, held it at 3200 K for 4.5 ps, cooled it to 1400 K in 9 ps and then to 100 K, and relaxed it. r²SCAN at 500 eV (PAW, Γ point, dipole correction) then relaxed it for up to 12 steps, towards 0.12 eV/Å. Atoms tagged 0 stayed where the potentials put them, and those tagged 2 moved as one body. The undoped stacks' and crystalline oxides' values were calculated beforehand in the DFT code, with the same PAW files. A threshold shift is the vacuum step of a blank, which is the same stack with a layer of HfO₂, less this stack's.", "check_against_measurements": "This method missed its check: for six elements, differences between mean shifts were 0.32 V off, where 0.25 was allowed and predicting no change gives 0.44. That supports a large change's direction, and not its size. The other quantities are unchecked. No measured shift was compared for W. Measured with Y alone, in other stacks: −0.14 V for 0.1 nm of its oxide, and −0.22 V for 0.7 nm (Zheng et al., IEEE Transactions on Electron Devices, 2022).", "limits": "There is no silicon channel, gate metal or fixed charge, and the layer was put at the interface by hand. The potentials have no explicit long-range electrostatics. PET-MAD's energies favour large dipoles more than r²SCAN's do, so it probably exaggerates differences between layers. The slab's free faces can set its gap. The melt's height is fixed by an assumed volume for each oxide, which the added thickness mostly repeats.", "note": "This is one small glass. Its step scatters from glass to glass by 0.6 to 1.2 V, depending on the layer, so only the mean of many is a prediction. A state's shares are as the DFT code divides it among the atoms, and another division would give other shares.", "zero_of_the_shifts": "The blank only adds HfO₂ to HfO₂, which should shift nothing, yet its vacuum step lies 0.26 ± 0.05 V from that of the stack with no layer, for an unknown cause. So the zero of these shifts is unsure by about that much, and those from the blank were mostly more negative than the measured ones.", "threshold_shift_of_all_cells_V": {"mean": -0.401, "standard_error": 0.072, "cells": 128, "mean_from_the_stack_with_no_layer": -0.137}, "r2SCAN": {"vacuum_step_hafnia_less_silica_eV": -1.211, "slab_gap_eV": 3.135, "highest_filled_state_shares": {"O": 0.94, "Si": 0.0, "Hf": 0.05, "W": 0.0, "Y": 0.01}, "lowest_empty_state_shares": {"O": 0.4, "Si": 0.01, "Hf": 0.04, "W": 0.51, "Y": 0.03}, "threshold_shift_V": 0.121, "largest_force_left_eV_per_angstrom": 0.12, "dopants": {"W": {"effective_coordination_number": 4.3, "oxygen_bond_angstrom": 1.815, "share_of_its_oxygens_on_Si": 0.22, "share_of_its_oxygens_on_Hf": 0.22}, "Y": {"effective_coordination_number": 5.34, "oxygen_bond_angstrom": 2.263, "share_of_its_oxygens_on_Si": 0.18, "share_of_its_oxygens_on_Hf": 0.68}}, "Si_O_Si_bridges": 45, "oxygens_on_one_Si": 6, "O_O_bonds": 0}, "structure_from_the_learned_potentials": {"cell_angstrom": [10.5, 10.5, 30.0], "elements": "O O O Si O O Si Si O O O O O O Si O O Si Si O O O Si O O Si Si Si Si O O O Si Si O O O O O O O O O Si O Si O O O O O O Si Si Si O Si O Si O Si O O Si O Si Si O O O O O O O Hf Hf O O O Hf O O O Hf O Hf Hf O O O O Hf O Hf O O Hf O Hf O Hf O O Hf O Hf O O O O O O Hf O O O O Hf Hf Hf O O O O O Hf O Hf O O O Hf Hf Hf O O Hf O Hf O O O O O O O W O O O Y O O O O Y O Y O W Y O O Y Y O O", "tags": "01010100010011000111100111110000001010000111001100110011100000001111001121211112211112222111111121111222212212222111221122211112121121122122112111111111111111111111111", "positions_angstrom": [[1.491, 1.993, 8.962], [2.362, 4.414, 10.277], [9.067, 2.102, 5.457], [4.946, 9.406, 12.837], [9.126, 8.83, 7.614], [1.516, 8.83, 12.897], [10.117, 4.784, 8.338], [3.852, 3.66, 6.626], [1.049, 8.034, 7.681], [5.207, 8.548, 10.042], [8.272, 7.332, 5.614], [5.706, 0.946, 8.184], [7.401, 1.961, 10.082], [0.367, 10.13, 9.066], [5.2, 6.271, 7.24], [8.322, 10.027, 5.419], [3.523, 3.583, 8.186], [0.734, 0.91, 9.934], [2.167, 4.785, 11.842], [0.719, 4.109, 12.19], [7.623, 7.453, 10.542], [2.605, 4.09, 5.713], [10.39, 8.672, 8.617], [1.764, 0.494, 11.126], [9.38, 5.991, 11.972], [8.49, 1.858, 11.316], [6.68, 8.758, 10.547], [9.817, 4.483, 11.491], [1.323, 4.971, 6.088], [8.034, 4.657, 5.81], [4.728, 7.453, 6.234], [4.507, 6.543, 8.688], [7.152, 0.854, 8.935], [3.943, 8.838, 6.53], [2.724, 7.955, 10.426], [4.949, 4.838, 6.536], [10.02, 4.661, 9.908], [9.481, 3.463, 7.634], [6.614, 1.457, 5.738], [8.233, 0.871, 7.716], [0.058, 4.29, 5.348], [7.364, 9.94, 9.714], [3.94, 7.178, 15.447], [3.922, 7.923, 9.337], [1.112, 4.947, 7.716], [1.286, 8.006, 6.068], [9.912, 1.526, 10.593], [3.604, 2.197, 10.547], [4.82, 10.1, 6.103], [6.773, 6.34, 7.501], [8.7, 3.4, 11.886], [10.121, 7.782, 9.968], [9.26, 3.594, 6.017], [5.319, 1.043, 6.593], [2.714, 3.041, 9.455], [4.021, 8.096, 12.685], [3.112, 1.178, 11.711], [9.29, 6.03, 7.699], [9.034, 8.709, 5.99], [0.013, 8.662, 5.34], [8.076, 6.075, 6.617], [2.578, 8.879, 5.68], [1.52, 6.485, 5.591], [8.101, 0.973, 6.093], [6.417, 9.134, 12.121], [2.525, 7.876, 12.071], [9.112, 7.454, 11.202], [9.174, 8.374, 12.501], [3.565, 8.89, 8.109], [4.25, 2.17, 6.197], [4.287, 0.122, 12.008], [8.119, 0.929, 12.539], [7.016, 5.404, 23.953], [2.495, 0.697, 19.292], [4.304, 5.641, 24.053], [6.206, 9.814, 18.491], [9.444, 2.521, 16.488], [0.675, 10.238, 20.752], [7.874, 6.206, 19.056], [4.42, 1.738, 24.093], [8.328, 0.29, 24.095], [7.316, 10.41, 20.24], [7.127, 3.878, 20.647], [9.329, 9.501, 20.27], [4.413, 5.271, 19.007], [7.085, 7.332, 23.267], [1.522, 3.597, 22.484], [5.382, 7.354, 24.486], [0.102, 3.522, 24.072], [4.893, 0.443, 17.174], [2.258, 6.854, 20.79], [2.523, 0.65, 17.266], [0.682, 0.165, 16.576], [0.994, 10.142, 14.417], [8.394, 1.477, 21.717], [10.416, 1.374, 14.073], [9.678, 9.112, 23.888], [4.929, 9.067, 19.652], [0.809, 1.868, 19.687], [8.501, 8.916, 18.043], [7.994, 2.028, 19.654], [8.144, 8.09, 24.66], [8.431, 6.214, 22.122], [9.294, 5.141, 23.647], [5.811, 1.988, 22.66], [4.296, 8.952, 16.019], [2.834, 2.148, 23.011], [5.014, 5.428, 22.238], [9.686, 0.699, 18.986], [2.45, 5.054, 23.49], [3.098, 0.03, 24.252], [8.603, 9.045, 22.178], [6.506, 3.91, 22.505], [9.533, 6.188, 16.464], [3.348, 9.597, 21.941], [1.991, 4.402, 15.097], [10.377, 6.801, 24.133], [4.293, 8.968, 23.722], [6.325, 4.901, 18.964], [9.223, 0.041, 16.998], [4.751, 3.689, 24.568], [5.612, 0.049, 24.213], [8.139, 3.328, 23.551], [6.597, 3.09, 18.288], [10.0, 7.676, 20.204], [9.432, 5.832, 20.262], [1.359, 2.507, 17.902], [9.505, 1.833, 23.43], [9.579, 3.172, 19.645], [0.326, 0.384, 24.04], [2.045, 3.56, 20.517], [2.404, 5.283, 19.525], [6.948, 0.148, 22.587], [7.774, 7.1, 16.95], [2.824, 1.993, 15.737], [2.997, 7.382, 23.948], [1.807, 0.252, 22.519], [7.763, 7.534, 14.977], [1.414, 6.859, 22.741], [5.918, 8.802, 22.32], [0.485, 1.931, 21.916], [0.176, 5.182, 21.999], [0.956, 8.828, 22.856], [7.5, 0.921, 17.897], [8.035, 0.571, 15.463], [2.713, 1.776, 13.173], [9.142, 2.597, 14.716], [9.804, 4.234, 14.51], [2.313, 5.359, 17.533], [6.072, 8.414, 17.063], [0.412, 4.395, 17.004], [3.333, 4.197, 12.782], [7.389, 2.909, 14.588], [2.794, 10.036, 15.191], [5.464, 9.707, 14.336], [9.658, 6.841, 14.341], [9.954, 9.044, 15.023], [4.187, 5.477, 16.517], [6.382, 5.604, 17.043], [3.117, 3.203, 14.448], [6.335, 1.97, 16.352], [4.71, 3.635, 15.197], [0.405, 5.328, 19.073], [2.866, 9.0, 19.847], [7.872, 9.618, 13.838], [1.988, 6.346, 12.233], [2.974, 9.132, 17.611]]}, "structure_after_r2SCAN": {"cell_angstrom": [10.5, 10.5, 30.0], "elements": "O O O Si O O Si Si O O O O O O Si O O Si Si O O O Si O O Si Si Si Si O O O Si Si O O O O O O O O O Si O Si O O O O O O Si Si Si O Si O Si O Si O O Si O Si Si O O O O O O O Hf Hf O O O Hf O O O Hf O Hf Hf O O O O Hf O Hf O O Hf O Hf O Hf O O Hf O Hf O O O O O O Hf O O O O Hf Hf Hf O O O O O Hf O Hf O O O Hf Hf Hf O O Hf O Hf O O O O O O O W O O O Y O O O O Y O Y O W Y O O Y Y O O", "tags": "01010100010011000111100111110000001010000111001100110011100000001111001121211112211112222111111121111222212212222111221122211112121121122122112111111111111111111111111", "positions_angstrom": [[1.491, 1.993, 8.962], [2.36, 4.439, 10.224], [9.067, 2.102, 5.457], [5.018, 9.429, 12.796], [9.126, 8.83, 7.614], [1.559, 8.801, 12.926], [10.117, 4.784, 8.338], [3.852, 3.66, 6.626], [1.049, 8.034, 7.681], [5.262, 8.538, 9.994], [8.272, 7.332, 5.614], [5.706, 0.946, 8.184], [7.421, 2.005, 10.037], [0.365, 10.125, 9.084], [5.2, 6.271, 7.24], [8.322, 10.027, 5.419], [3.523, 3.583, 8.186], [0.744, 0.91, 9.94], [2.215, 4.8, 11.793], [0.778, 4.115, 12.155], [7.673, 7.44, 10.517], [2.605, 4.09, 5.713], [10.39, 8.672, 8.617], [1.784, 0.501, 11.134], [9.454, 6.02, 11.971], [8.502, 1.891, 11.278], [6.728, 8.742, 10.522], [9.862, 4.507, 11.494], [1.323, 4.971, 6.088], [8.034, 4.657, 5.81], [4.728, 7.453, 6.234], [4.507, 6.543, 8.688], [7.152, 0.854, 8.935], [3.943, 8.838, 6.53], [2.768, 7.974, 10.441], [4.949, 4.838, 6.536], [10.013, 4.658, 9.904], [9.481, 3.463, 7.634], [6.614, 1.457, 5.738], [8.233, 0.871, 7.716], [0.058, 4.29, 5.348], [7.396, 9.949, 9.709], [4.092, 7.253, 15.374], [3.948, 7.932, 9.335], [1.112, 4.947, 7.716], [1.286, 8.006, 6.068], [9.933, 1.553, 10.58], [3.621, 2.206, 10.512], [4.82, 10.1, 6.103], [6.773, 6.34, 7.501], [8.757, 3.413, 11.904], [10.164, 7.749, 9.939], [9.26, 3.594, 6.017], [5.319, 1.043, 6.593], [2.707, 3.045, 9.442], [4.082, 8.122, 12.678], [3.162, 1.175, 11.673], [9.29, 6.03, 7.699], [9.034, 8.709, 5.99], [0.013, 8.662, 5.34], [8.076, 6.075, 6.617], [2.578, 8.879, 5.68], [1.52, 6.485, 5.591], [8.101, 0.973, 6.093], [6.474, 9.108, 12.091], [2.584, 7.881, 12.084], [9.16, 7.463, 11.183], [9.267, 8.44, 12.43], [3.565, 8.89, 8.109], [4.25, 2.17, 6.197], [4.346, 0.118, 11.93], [8.087, 0.921, 12.439], [7.282, 5.523, 23.811], [2.721, 0.812, 19.192], [4.57, 5.76, 23.911], [6.448, 9.871, 18.368], [9.636, 2.622, 16.41], [0.899, 10.355, 20.632], [8.097, 6.289, 18.92], [4.686, 1.858, 23.95], [8.594, 0.409, 23.953], [7.533, 10.529, 20.117], [7.358, 3.962, 20.495], [9.573, 9.636, 20.138], [4.617, 5.277, 18.851], [7.351, 7.451, 23.124], [1.788, 3.716, 22.342], [5.648, 7.473, 24.344], [0.368, 3.64, 23.93], [5.09, 0.488, 17.102], [2.509, 6.961, 20.653], [2.742, 0.764, 17.179], [0.898, 0.37, 16.403], [1.163, 10.319, 14.337], [8.674, 1.576, 21.564], [10.516, 1.522, 13.929], [9.944, 9.231, 23.746], [5.154, 9.068, 19.473], [1.028, 2.0, 19.555], [8.676, 9.021, 17.905], [8.212, 2.126, 19.502], [8.41, 8.209, 24.517], [8.697, 6.333, 21.98], [9.56, 5.26, 23.504], [6.077, 2.107, 22.517], [4.447, 9.02, 15.957], [3.1, 2.267, 22.869], [5.28, 5.547, 22.096], [9.925, 0.792, 18.826], [2.716, 5.173, 23.348], [3.365, 0.149, 24.11], [8.869, 9.164, 22.036], [6.772, 4.029, 22.362], [9.777, 6.354, 16.381], [3.613, 9.733, 21.794], [2.276, 4.44, 15.054], [10.643, 6.92, 23.99], [4.559, 9.087, 23.58], [6.541, 4.98, 18.817], [9.421, 0.135, 16.837], [5.017, 3.808, 24.425], [5.878, 0.168, 24.07], [8.405, 3.447, 23.409], [6.816, 3.181, 18.134], [10.238, 7.808, 20.037], [9.665, 5.974, 20.131], [1.622, 2.648, 17.779], [9.771, 1.952, 23.287], [9.802, 3.257, 19.485], [0.592, 0.503, 23.898], [2.294, 3.682, 20.372], [2.629, 5.406, 19.377], [7.214, 0.267, 22.445], [7.973, 7.186, 16.837], [3.217, 2.07, 15.678], [3.263, 7.501, 23.806], [2.073, 0.371, 22.377], [7.982, 7.617, 14.879], [1.68, 6.978, 22.599], [6.184, 8.922, 22.177], [0.747, 2.058, 21.77], [0.429, 5.298, 21.856], [1.222, 8.947, 22.713], [7.707, 1.002, 17.767], [8.172, 0.683, 15.358], [2.805, 1.775, 13.144], [9.333, 2.773, 14.65], [10.02, 4.407, 14.483], [2.511, 5.578, 17.4], [6.273, 8.493, 16.914], [0.636, 4.546, 16.904], [3.436, 4.198, 12.646], [7.585, 3.053, 14.514], [2.966, 10.101, 15.063], [5.569, 9.782, 14.27], [9.917, 7.023, 14.281], [10.085, 9.254, 14.976], [4.384, 5.522, 16.375], [6.586, 5.686, 16.91], [3.369, 3.253, 14.338], [6.517, 2.034, 16.233], [4.987, 3.758, 14.953], [0.626, 5.407, 18.963], [3.094, 9.092, 19.734], [7.972, 9.684, 13.778], [2.048, 6.348, 12.24], [3.092, 9.235, 17.504]]}, "run_times": ["melt and quench of 2 cells with the learned potential PET-MAD, 64 runs (167 atoms): 2,083 to 6,681 s each on 4 vCPUs (AMD EPYC, Intel Xeon).", "r²SCAN relaxation, 128 runs (167 atoms): 107 to 625 s each on 16 vCPUs (AMD EPYC, Intel Xeon).", "HSE06 single point, 4 runs (167 atoms): 434 to 575 s each on 16 vCPUs (AMD EPYC)."]}